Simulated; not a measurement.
{"material": "amorphous Ti₇₁Hf₁₅Zr₁₄ oxide", "family": "optical oxide films and glasses", "design": {"base": "Ti", "second": "Zr", "second_percent": 14, "third": "Hf", "third_percent": 15, "fourth": null, "fourth_percent": 0}, "nominal_atomic_percent": {"Hf": 5.0, "O": 66.67, "Ti": 23.67, "Zr": 4.67}, "method": "One cell of this glass, which learned potentials quenched from the melt and DFT then relaxed. One cell's values scatter about the glass's. Springs kept the hot anions from pairing. So fast a quench leaves more disorder than a real glass has, and the composition may really crystallise or unmix. VASP then calculated the cells in r²SCAN+rVV10 at one k-point, without spin. A cell counts as relaxed if no force is over 0.15 eV/Å. A learned potential proposes how the ions follow a strain or a field, and directions in which it slides are pinned. That can leave one cell's modulus a fifth too high. The moduli are Voigt's averages, an upper bound. Neighbours are counted within 1.32 times the cation's usual distance to its three nearest anions, and their means are over the cations. The mean bond length averages each kind of bond's median. The formation energy is from the elements' crystals and molecules, whose runs had their own cutoff and k-meshes, with no correction. The electrons' responses are plain r²SCAN's. The spectrum is of independent electrons on a finer mesh, with the empty bands raised by HSE06's shift. Tauc's line is fitted where α is 30,000 to 200,000 per cm, and no gap is given where it ends well below the cells' lowest transitions. The index is at 633 nm, from ε∞ in a finite field, with that spectrum's dispersion.", "check_against_measurements": {"summary": "Against measurements on dense films and bulk glasses of oxides and oxynitrides, this method's mean error, and its root-mean-square error in a change, were: density 1% low and 5% (45 cases); Young's modulus 18% low and 21% (29 cases); index 1% high and 3% (34 cases); dielectric constant κ 3% low and 37% (76 cases); Tauc gap 13% low and 23% (31 cases, and 1 with no value). Over amorphous materials of all sorts, they were 1% high and 2% for 50 bond lengths, and 1% high and 13% for 53 coordination numbers. No formation energy or thermal conductivity was compared.", "properties": {"density": {"bar": "met", "least_change_taken_as_resolved": "12%"}, "Young's modulus": {"bar": "missed, with an error in a change of 21% (23% among films), against a bar of 11% and 64% for predicting no change", "least_change_taken_as_resolved": "26%"}, "refractive index": {"bar": "missed, with an error in a change of 4.1% among films, against a bar of 3.5% and 19% for predicting no change", "least_change_taken_as_resolved": "7%"}, "dielectric constant κ": {"bar": "missed, with an error in a change of 37% (45% among films), against a bar of 15% and 90% for predicting no change", "least_change_taken_as_resolved": "57%"}, "Tauc gap": {"bar": "missed, with an error in a change of 23%, against a bar of 9% and 39% for predicting no change", "least_change_taken_as_resolved": "26%"}, "mean bond length": {"bar": "missed, with an error in a change of 2.7% among films, against a bar of 2% and 22% for predicting no change", "least_change_taken_as_resolved": "4%"}, "mean coordination number": {"bar": "missed, with an error in a change of 13% (15% among films), against a bar of 10% and 69% for predicting no change", "least_change_taken_as_resolved": "17%"}}}, "atoms_in_the_cell": {"Hf": 5, "O": 66, "Ti": 24, "Zr": 4}, "density_g_per_cm3": 5.146, "youngs_modulus_gpa": 147.315, "mean_coordination": 6.0, "mean_bond_length_angstrom": 2.004, "formation_energy_ev_per_atom": -3.422, "static_dielectric_constant": 25.892, "refractive_index": 2.372, "tauc_gap_ev": 4.081, "bulk_modulus_gpa": 133.283, "shear_modulus_gpa": 55.98, "electronic_dielectric_constant": 5.326, "hse06_gap_between_levels_at_gamma_ev": 4.162, "failures": [], "structure_from_the_learned_potential": {"cubic_cell_side_angstrom": 10.374, "positions_angstrom": {"Hf": [[5.648, 4.218, 3.829], [8.754, 3.065, 2.989], [6.759, 8.335, 9.593], [4.136, 1.17, 5.809], [4.554, 1.078, 9.688]], "O": [[5.091, 7.696, 0.1], [3.081, 9.601, 5.778], [6.081, 7.274, 7.833], [0.167, 1.601, 9.536], [7.203, 0.965, 3.08], [3.596, 8.062, 8.026], [10.316, 4.272, 2.913], [8.413, 9.903, 10.371], [4.043, 5.267, 8.026], [5.626, 5.935, 2.533], [2.556, 1.91, 10.251], [3.973, 8.169, 2.924], [8.277, 1.155, 8.299], [0.732, 10.127, 0.918], [7.106, 3.876, 2.123], [9.251, 3.454, 6.733], [0.232, 7.95, 9.78], [9.003, 5.378, 0.829], [9.296, 9.388, 2.808], [6.499, 1.94, 0.171], [3.384, 1.112, 7.827], [5.859, 10.143, 8.929], [10.27, 7.305, 1.962], [5.6, 10.051, 5.955], [9.357, 2.019, 1.31], [7.546, 7.76, 1.095], [1.363, 4.517, 5.375], [8.228, 6.234, 6.22], [1.176, 9.629, 8.007], [9.778, 8.217, 6.918], [0.584, 7.129, 4.637], [2.494, 6.215, 9.897], [1.18, 4.037, 0.488], [0.643, 1.694, 7.187], [2.936, 9.941, 9.786], [3.765, 4.857, 4.13], [9.897, 5.149, 8.539], [4.856, 2.953, 2.197], [8.3, 6.267, 3.374], [8.243, 6.954, 9.051], [1.743, 1.526, 2.399], [5.557, 7.528, 5.443], [4.264, 0.134, 3.782], [6.98, 4.371, 8.011], [2.219, 1.706, 5.094], [4.661, 3.171, 9.339], [0.167, 9.997, 5.395], [1.665, 3.706, 8.209], [6.552, 5.241, 0.084], [3.101, 7.121, 5.43], [5.796, 4.711, 5.898], [1.707, 9.542, 3.47], [8.031, 8.626, 4.763], [8.119, 0.668, 5.884], [5.26, 2.285, 4.48], [3.674, 3.216, 6.44], [1.429, 7.009, 7.697], [5.726, 1.987, 7.191], [2.458, 8.11, 0.875], [4.57, 0.451, 1.275], [9.697, 1.503, 3.924], [8.7, 3.277, 9.568], [7.698, 9.14, 7.584], [7.647, 3.729, 4.574], [4.013, 4.703, 0.706], [2.061, 5.902, 2.457]], "Ti": [[2.197, 8.165, 9.329], [10.11, 3.199, 8.31], [8.195, 5.099, 9.52], [7.268, 7.78, 6.295], [5.374, 1.276, 2.85], [7.803, 4.48, 6.278], [8.406, 0.063, 4.136], [0.953, 2.156, 0.858], [6.698, 0.424, 7.234], [9.476, 7.619, 3.649], [2.866, 4.518, 9.584], [10.038, 7.001, 8.292], [1.815, 0.867, 8.705], [4.456, 6.865, 7.099], [2.269, 5.731, 4.32], [4.291, 8.696, 4.651], [7.369, 6.133, 1.79], [0.439, 5.394, 1.626], [5.663, 3.706, 0.661], [1.073, 0.736, 4.046], [1.882, 3.142, 6.361], [9.784, 8.966, 0.961], [8.276, 1.454, 10.167], [5.222, 3.852, 7.487]], "Zr": [[2.763, 9.86, 1.78], [3.937, 6.704, 1.353], [9.602, 10.307, 7.195], [1.446, 8.344, 6.107]]}}, "structure_relaxed_by_dft": {"cubic_cell_side_angstrom": 10.376, "positions_angstrom": {"Hf": [[5.653, 4.214, 3.831], [8.776, 3.115, 2.982], [6.783, 8.344, 9.585], [4.132, 1.166, 5.812], [4.54, 1.072, 9.675]], "O": [[5.138, 7.675, 0.116], [3.08, 9.599, 5.778], [6.082, 7.285, 7.833], [0.153, 1.581, 9.535], [7.176, 0.919, 3.087], [3.587, 8.05, 8.041], [10.337, 4.324, 2.917], [8.423, 9.915, 10.351], [4.057, 5.271, 8.037], [5.645, 5.934, 2.527], [2.538, 1.881, 10.248], [3.97, 8.176, 2.932], [8.273, 1.179, 8.293], [0.732, 10.125, 0.917], [7.118, 3.894, 2.126], [9.253, 3.459, 6.73], [0.237, 7.939, 9.782], [9.013, 5.376, 0.827], [9.294, 9.398, 2.8], [6.502, 1.954, 0.152], [3.363, 1.114, 7.811], [5.849, 10.135, 8.933], [10.286, 7.32, 1.962], [5.592, 10.039, 5.976], [9.355, 2.048, 1.311], [7.636, 7.768, 1.066], [1.371, 4.521, 5.395], [8.22, 6.232, 6.221], [1.178, 9.619, 8.007], [9.763, 8.218, 6.924], [0.577, 7.143, 4.635], [2.467, 6.212, 9.879], [1.192, 4.026, 0.484], [0.635, 1.683, 7.193], [2.942, 9.944, 9.771], [3.775, 4.865, 4.137], [9.914, 5.144, 8.548], [4.877, 2.964, 2.209], [8.305, 6.275, 3.374], [8.24, 6.945, 9.027], [1.73, 1.539, 2.41], [5.573, 7.52, 5.444], [4.258, 0.133, 3.798], [6.987, 4.368, 8.009], [2.216, 1.698, 5.109], [4.632, 3.164, 9.344], [0.143, 10.011, 5.388], [1.669, 3.688, 8.216], [6.574, 5.223, 0.089], [3.1, 7.116, 5.441], [5.804, 4.703, 5.907], [1.69, 9.553, 3.476], [8.057, 8.63, 4.775], [8.106, 0.661, 5.888], [5.265, 2.282, 4.489], [3.684, 3.222, 6.437], [1.417, 7.004, 7.673], [5.71, 1.976, 7.221], [2.478, 8.112, 0.863], [4.548, 0.468, 1.274], [9.681, 1.53, 3.913], [8.718, 3.282, 9.566], [7.701, 9.154, 7.607], [7.648, 3.724, 4.571], [4.027, 4.72, 0.695], [2.067, 5.922, 2.46]], "Ti": [[2.19, 8.181, 9.329], [10.105, 3.187, 8.299], [8.202, 5.095, 9.507], [7.278, 7.786, 6.311], [5.364, 1.262, 2.858], [7.799, 4.479, 6.272], [8.418, 0.069, 4.142], [0.945, 2.147, 0.863], [6.691, 0.425, 7.236], [9.474, 7.63, 3.656], [2.851, 4.515, 9.607], [10.048, 6.992, 8.287], [1.801, 0.86, 8.711], [4.452, 6.859, 7.104], [2.272, 5.727, 4.322], [4.297, 8.69, 4.666], [7.382, 6.145, 1.784], [0.451, 5.421, 1.603], [5.666, 3.702, 0.66], [1.058, 0.746, 4.052], [1.891, 3.139, 6.378], [9.778, 8.951, 0.961], [8.28, 1.454, 10.158], [5.211, 3.842, 7.49]], "Zr": [[2.753, 9.857, 1.794], [3.948, 6.714, 1.362], [9.596, 10.305, 7.207], [1.437, 8.352, 6.104]]}}, "run_times": ["melt and quench on the learned potential PET-MAD-S 1.6 (with VASP's single points, to correct its pressure), 6 runs (99 to 102 atoms): 7,868 to 9,589 s each on 4 vCPUs (AMD EPYC).", "r²SCAN+rVV10 relaxation in VASP, 6 runs (99 to 102 atoms): 378 to 2,210 s each on 16 vCPUs (AMD EPYC, Intel Xeon).", "r²SCAN response to a field in VASP, 4 runs (99 to 102 atoms): 1,128 to 2,112 s each on 16 vCPUs (AMD EPYC, Intel Xeon).", "r²SCAN+rVV10 force constants in VASP, 4 runs (99 to 102 atoms): 619 to 922 s each on 16 vCPUs (AMD EPYC, Intel Xeon).", "r²SCAN+rVV10 elastic constants in VASP, 6 runs (99 to 102 atoms): 902 to 1,599 s each on 16 vCPUs (AMD EPYC, Intel Xeon).", "HSE06 levels in VASP, 4 runs (99 to 102 atoms): 266 to 342 s each on 16 vCPUs (AMD EPYC).", "r²SCAN optical spectrum in VASP, 4 runs (99 to 102 atoms): 601 to 1,171 s each on 16 vCPUs (AMD EPYC)."]}